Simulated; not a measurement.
{"material": "W(110) on CdF₂(111) (fluorite structure)", "family": "metal films on oxides and halides", "design": {"metal": "W(110)", "substrate": "CdF2(111)"}, "interface": "W(110) on CdF₂(111) (fluorite structure)", "metal_structure": "bcc", "model": "A clean film on a clean face, at 0 K. It is strained to a common cell with at least six of its atoms to a layer, and never to a smaller one or a multiple of that, even where the two lattices match, so it usually meets the face at many different sites. The work of adhesion is the work to part them, or twice the metal's surface energy if that is less. The contact angle follows from it by the Young–Dupré equation.", "method": "r²SCAN+rVV10 with PAW at 450 eV, in the DFT code. The learned potential PET-MAD searched for the face's reconstruction and the film's placing, and DFT relaxed the lowest that it found, with the ceramic's lower half held and the film's outer layers rigid. There is no dipole correction. Each material's crystal and surface energy, and an insulator's band edges, were calculated once beforehand, and aren't among this design's timed runs.", "check_against_measurements": {"summary": "The work of adhesion was compared with published wetting, mostly read at second hand (Harding 1970, Ogino 1973, Li 1992, Gladkikh 2015, and others). Nearly all is of liquid drops, whose works were divided by 0.78, the median ratio of the liquids' measured tensions to the calculated surface energies. On 46 pairs, changes were 0.73 J/m² off, against 0.84 for predicting none, but changes of substrate alone were no better than predicting none, and Fe, Co and Ni on silica came out about 1 J/m² too low. So the least change is supported only for a change of metal. A single contact angle, fitted to all pairs, does better, at 0.60. Pairs that reacted in the laboratory were left out, though some are allowed here, such as Ti on MgO. The angle was not scored, and the height and the barrier are unchecked. Three pairs that were found later, on Y₂O₃ and BaTiO₃, were missed by 0.4 to 0.6 J/m², and leave those figures nearly as they are. Only 16 of the listed crystals were compared, so the rest are unchecked, as are films of Sb, Bi and compounds.", "properties": {"work of adhesion": {"bar": "missed, with an error in a change of 0.73 J/m² where at most 0.45 was allowed, and 73% of signs right where 80% were needed", "least_change_taken_as_resolved": "0.8 J/m²"}}, "failed": {"a work of adhesion's change between two substrates": "an error in a change of 0.68 J/m², against a bar of 0.45 and 0.60 for predicting no change"}}, "warnings": ["A barrier below about 1 eV may be no barrier at all, since r²SCAN's Fermi level stops near its own conduction edge, which lies up to 0.8 eV below HSE06's."], "work_of_adhesion_J_per_m2": 1.35, "work_to_part_J_per_m2": 1.35, "work_to_part_before_sides_relax_J_per_m2": 2.6, "work_to_part_by_PET_MAD_J_per_m2": 0.91, "given_back_as_sides_relax_J_per_m2": {"film": 0.06, "ceramic": 1.19}, "contact_angle_degrees": 131, "metal_surface_energy_J_per_m2": 3.91, "ceramic_surface_energy_mean_of_both_faces_J_per_m2": 0.61, "first_layer_above_highest_ceramic_atom_angstrom": 1.81, "first_layer_to_nearest_ceramic_atom": {"W–F": {"least_angstrom": 2.06, "mean_angstrom": 2.42, "film_atoms": 12, "film_atoms_near_the_least": 9, "near_means_within_angstrom": 0.35}, "W–Cd": {"least_angstrom": 2.88, "mean_angstrom": 3.39, "film_atoms": 12, "film_atoms_near_the_least": 4, "near_means_within_angstrom": 0.35}}, "in_the_top_angstrom_of_a_cell_of_the_bare_face": "1 F and 1 Cd", "area_angstrom2": 87.2, "film_principal_strains": [0.0392, -0.0101], "angle_as_laid_between_film_shortest_in_plane_bond_and_face_shortest_repeat_degrees": 23.4, "k_mesh": [4, 2, 1], "electron_barrier_with_HSE06_edges_eV": 0.28, "ceramic_HSE06_gap_on_its_mesh_eV": 5.28, "barrier_range_over_the_middle_atoms_eV": 1.23, "barrier_definition": "The bulk's HSE06 conduction edge, lined up on the electrostatic potential at the slab's middle atoms, less the slab's r²SCAN+rVV10 Fermi level. The range is the span of those atoms' line-ups. That span is between single sites of a thin, relaxed slab, and isn't the mean's error. In 173 test designs the innermost atoms alone moved the mean by at most about 0.25 eV.", "bulk_HSE06_and_r2SCAN_edges_seconds_on_16_CPUs": 9, "crystals": ["CdF₂ is indexed in Fm-3m, with a = 5.364 Å, as DFT relaxed it. It started from the Crystallography Open Database's entry 9009006, which PET-MAD relaxed first."], "structure_relaxed_by_PET_MAD": {"cell_angstrom": [[5.69, 3.285, 0.0], [-3.793, 13.14, 0.0], [0.0, 0.0, 27.838]], "elements": ["F", "F", "F", "F", "F", "F", "F", "Cd", "Cd", "Cd", "Cd", "Cd", "Cd", "Cd", "F", "F", "F", "F", "F", "F", "F", "F", "F", "F", "F", "F", "F", "F", "Cd", "Cd", "Cd", "Cd", "Cd", "Cd", "Cd", "F", "F", "F", "F", "F", "F", "F", "F", "F", "F", "F", "F", "F", "F", "Cd", "Cd", "Cd", "Cd", "Cd", "Cd", "Cd", "F", "F", "F", "F", "F", "F", "F", "W", "W", "W", "W", "W", "W", "W", "W", "W", "W", "W", "W", "W", "W", "W", "W", "W", "W", "W", "W", "W", "W", "W", "W", "W", "W", "W", "W", "W", "W", "W", "W", "W", "W", "W", "W", "W", "W", "W", "W", "W", "W", "W", "W", "W", "W", "W", "W"], "positions_angstrom": [[1.894, 12.043, 5.5], [-1.899, 12.043, 5.5], [3.791, 8.758, 5.5], [-0.002, 8.758, 5.5], [-0.002, 15.328, 5.5], [-0.002, 2.188, 5.5], [1.894, 5.473, 5.5], [-0.002, 10.948, 6.283], [1.894, 14.232, 6.283], [1.894, 7.662, 6.283], [-1.899, 7.662, 6.283], [-1.899, 14.232, 6.283], [3.791, 4.377, 6.283], [-0.002, 4.377, 6.283], [-1.899, 9.853, 7.06], [-0.002, 13.138, 7.06], [-0.002, 6.568, 7.06], [1.894, 9.853, 7.06], [1.894, 16.423, 7.06], [1.894, 3.282, 7.06], [3.791, 6.568, 7.06], [-0.001, 10.949, 8.609], [1.896, 14.234, 8.609], [1.896, 7.664, 8.609], [-1.897, 7.664, 8.609], [-1.897, 14.234, 8.609], [3.792, 4.379, 8.609], [-0.001, 4.379, 8.609], [-1.897, 9.855, 9.387], [0.0, 13.14, 9.387], [0.0, 6.57, 9.387], [1.897, 9.855, 9.387], [0.0, 0.0, 9.387], [1.897, 3.285, 9.387], [3.793, 6.57, 9.387], [1.891, 12.095, 10.331], [-1.862, 12.029, 10.13], [3.8, 8.799, 10.133], [0.045, 8.728, 10.328], [-0.12, 15.272, 10.352], [0.043, 2.214, 10.162], [1.789, 5.4, 10.35], [-1.824, 9.783, 11.899], [0.024, 13.127, 11.986], [0.019, 6.597, 11.995], [1.882, 9.947, 11.893], [1.817, 16.379, 11.675], [1.901, 3.289, 12.048], [3.718, 6.524, 11.674], [1.927, 12.107, 12.761], [-1.884, 12.038, 12.29], [3.812, 8.775, 12.293], [0.084, 8.752, 12.767], [-0.017, 15.318, 12.821], [0.041, 2.208, 12.344], [1.901, 5.462, 12.823], [-0.437, 11.152, 13.942], [2.355, 14.46, 13.672], [2.329, 7.96, 13.669], [-1.93, 7.186, 13.936], [-2.467, 13.772, 13.648], [4.252, 4.636, 13.625], [-0.681, 4.104, 13.651], [3.172, 16.863, 15.704], [2.742, 13.991, 15.68], [2.543, 11.353, 15.684], [1.263, 23.352, 15.685], [1.01, 20.606, 15.706], [0.574, 17.857, 15.672], [0.252, 15.116, 15.784], [5.677, 15.709, 15.687], [5.407, 12.959, 15.68], [-1.689, 21.667, 15.676], [3.729, 22.234, 15.784], [3.516, 19.555, 15.76], [4.58, 17.602, 17.901], [4.254, 14.879, 17.853], [3.958, 12.14, 17.865], [2.681, 24.199, 17.893], [2.354, 21.454, 17.902], [2.041, 18.704, 17.89], [1.751, 15.982, 17.888], [1.432, 13.226, 17.892], [1.109, 10.504, 17.866], [-0.166, 22.532, 17.853], [-0.463, 19.814, 17.888], [-0.798, 17.067, 17.899], [3.152, 16.792, 20.102], [2.835, 14.055, 20.102], [2.519, 11.317, 20.102], [1.255, 23.362, 20.102], [0.939, 20.625, 20.102], [0.623, 17.887, 20.102], [0.307, 15.15, 20.102], [5.68, 15.697, 20.102], [5.364, 12.96, 20.102], [-1.59, 21.72, 20.102], [3.784, 22.267, 20.102], [3.468, 19.53, 20.102], [4.574, 17.613, 22.338], [4.258, 14.876, 22.338], [3.942, 12.138, 22.338], [2.677, 24.183, 22.338], [2.361, 21.446, 22.338], [2.045, 18.708, 22.338], [1.729, 15.971, 22.338], [1.413, 13.233, 22.338], [1.097, 10.496, 22.338], [-0.168, 22.541, 22.338], [-0.484, 19.803, 22.338], [-0.8, 17.066, 22.338]]}, "structure_relaxed_by_DFT": {"cell_angstrom": [[5.69, 3.285, 0.0], [-3.793, 13.14, 0.0], [0.0, 0.0, 27.838]], "elements": ["F", "F", "F", "F", "F", "F", "F", "Cd", "Cd", "Cd", "Cd", "Cd", "Cd", "Cd", "F", "F", "F", "F", "F", "F", "F", "F", "F", "F", "F", "F", "F", "F", "Cd", "Cd", "Cd", "Cd", "Cd", "Cd", "Cd", "F", "F", "F", "F", "F", "F", "F", "F", "F", "F", "F", "F", "F", "F", "Cd", "Cd", "Cd", "Cd", "Cd", "Cd", "Cd", "F", "F", "F", "F", "F", "F", "F", "W", "W", "W", "W", "W", "W", "W", "W", "W", "W", "W", "W", "W", "W", "W", "W", "W", "W", "W", "W", "W", "W", "W", "W", "W", "W", "W", "W", "W", "W", "W", "W", "W", "W", "W", "W", "W", "W", "W", "W", "W", "W", "W", "W", "W", "W", "W", "W"], "positions_angstrom": [[1.894, 12.043, 5.5], [-1.899, 12.043, 5.5], [3.791, 8.758, 5.5], [-0.002, 8.758, 5.5], [-0.002, 15.328, 5.5], [-0.002, 2.188, 5.5], [1.894, 5.473, 5.5], [-0.002, 10.948, 6.283], [1.894, 14.232, 6.283], [1.894, 7.662, 6.283], [-1.899, 7.662, 6.283], [-1.899, 14.232, 6.283], [3.791, 4.377, 6.283], [-0.002, 4.377, 6.283], [-1.899, 9.853, 7.06], [-0.002, 13.138, 7.06], [-0.002, 6.568, 7.06], [1.894, 9.853, 7.06], [1.894, 16.423, 7.06], [1.894, 3.282, 7.06], [3.791, 6.568, 7.06], [-0.001, 10.949, 8.609], [1.896, 14.234, 8.609], [1.896, 7.664, 8.609], [-1.897, 7.664, 8.609], [-1.897, 14.234, 8.609], [3.792, 4.379, 8.609], [-0.001, 4.379, 8.609], [-1.897, 9.855, 9.387], [0.0, 13.14, 9.387], [0.0, 6.57, 9.387], [1.897, 9.855, 9.387], [0.0, 0.0, 9.387], [1.897, 3.285, 9.387], [3.793, 6.57, 9.387], [1.907, 12.082, 10.228], [-1.872, 12.039, 10.075], [3.799, 8.784, 10.075], [0.036, 8.75, 10.227], [-0.075, 15.288, 10.223], [0.028, 2.207, 10.122], [1.824, 5.43, 10.223], [-1.811, 9.806, 11.793], [0.058, 13.126, 11.85], [0.017, 6.626, 11.849], [1.893, 9.956, 11.792], [1.831, 16.385, 11.637], [1.905, 3.288, 11.887], [3.724, 6.534, 11.639], [1.941, 12.117, 12.769], [-1.858, 12.08, 12.248], [3.84, 8.779, 12.248], [0.082, 8.759, 12.771], [-0.027, 15.332, 12.87], [0.064, 2.23, 12.328], [1.883, 5.447, 12.872], [-0.424, 11.231, 13.843], [2.442, 14.394, 13.592], [2.306, 8.06, 13.596], [-1.87, 7.16, 13.838], [-2.458, 13.786, 13.609], [4.262, 4.649, 13.566], [-0.673, 4.125, 13.61], [3.124, 16.819, 15.674], [2.747, 14.014, 15.619], [2.524, 11.324, 15.628], [1.25, 23.359, 15.628], [0.947, 20.582, 15.674], [0.548, 17.847, 15.626], [0.207, 15.096, 15.729], [5.669, 15.698, 15.626], [5.372, 12.956, 15.624], [-1.669, 21.659, 15.623], [3.688, 22.205, 15.726], [3.508, 19.552, 15.671], [4.536, 17.584, 17.837], [4.235, 14.864, 17.801], [3.922, 12.124, 17.791], [2.66, 24.179, 17.818], [2.316, 21.427, 17.835], [2.016, 18.691, 17.819], [1.712, 15.962, 17.837], [1.401, 13.221, 17.817], [1.074, 10.486, 17.79], [-0.188, 22.525, 17.803], [-0.5, 19.793, 17.837], [-0.824, 17.052, 17.829], [3.127, 16.778, 20.03], [2.811, 14.04, 20.03], [2.495, 11.303, 20.03], [1.231, 23.348, 20.03], [0.915, 20.61, 20.03], [0.598, 17.873, 20.03], [0.282, 15.135, 20.03], [5.656, 15.683, 20.03], [5.34, 12.945, 20.03], [-1.614, 21.705, 20.03], [3.76, 22.253, 20.03], [3.443, 19.515, 20.03], [4.55, 17.599, 22.266], [4.234, 14.862, 22.266], [3.918, 12.124, 22.266], [2.653, 24.169, 22.266], [2.337, 21.432, 22.266], [2.021, 18.694, 22.266], [1.705, 15.956, 22.266], [1.389, 13.219, 22.266], [1.073, 10.481, 22.266], [-0.192, 22.526, 22.266], [-0.508, 19.789, 22.266], [-0.824, 17.052, 22.266]]}, "notes_on_the_results": {"warnings": ["The ceramic's top, from which the height is taken, is at its highest F, and 0.57 Å above the bare face's. Of the atoms in its outer 1 Å, 7 of 7 F have risen by 0.29 to 0.57 Å, 4 of 7 Cd have risen by 0.28 to 0.38 Å and 3 of 7 Cd have sunk by 0.16 to 0.24 Å.", "The ceramic itself would cleave for less than the work of adhesion, at 1.21 J/m²."]}, "run_times": ["search of a film's placings with PET-MAD (111 atoms): 174 s on 16 vCPUs (AMD EPYC).", "r²SCAN+rVV10 relaxation of a slab, 5 runs (48 to 111 atoms): 22 to 653 s each on 16 vCPUs (AMD EPYC, Intel Xeon).", "r²SCAN+rVV10 levels of a slab (111 atoms): 90 s on 16 vCPUs (AMD EPYC)."]}